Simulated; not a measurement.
{"formula": "Ru2Ir", "space_group": "C2/m", "property": "Mössbauer parameters", "of": {"nucleus": "99Ru"}, "method": {"name": "r²SCAN", "program": "dft", "known_error": "In our tests its isomer shifts missed 11 measured ones by 0.06 mm/s on average, of a range of 1.9."}, "notes": ["The parameters are for atoms at rest. Velocities are for the γ ray of 89.4 keV. The coupling is eQVzz, for the excited level's tabulated quadrupole moment Q of +231 mb (Stone, IAEA, INDC(NDS)-0833, 2021). A site's number counts its element's sites in the structure's order.", "The isomer shift is against Ru metal, from the density at the nucleus by a straight line that is fitted to the measured shifts of 11 sites. Four of those are complex ions, which we calculated in salts of our own choice. We haven't compared this nucleus's calculated couplings with measured ones.", "Spin–orbit coupling is left out, which can move the gradients at and beside Ir. In our tests it moved some heavy elements' by next to nothing, and Bi's in Bi₂Se₃ by over half.", "Where the asymmetry is near 1, the signs and Vzz's axis say little."], "caution": "Some of these results are doubtful; see the notes after them.", "structure": {"cell": {"a": 9.799, "b": 2.713, "c": 6.373, "beta": 103.66}, "sites": [["Ru", "4i", 0.1405, 0, 0.0284], ["Ru", "4i", 0.1955, 0, 0.6409], ["Ir", "4i", 0.4718, 0, 0.6956]], "relaxed_in": "r²SCAN", "starting_structure": "a calculated one from the Alexandria database"}, "values": {"sites": {"Ru1": {"isomer_shift_mm_per_s": -0.05, "quadrupole_coupling_mm_per_s": 0.03, "Vzz_1e21_V_per_m2": 0.42, "asymmetry": 0.99}, "Ru2": {"isomer_shift_mm_per_s": -0.07, "quadrupole_coupling_mm_per_s": 0.03, "Vzz_1e21_V_per_m2": 0.33, "asymmetry": 0.52, "Vzz_axis": "at 52° to its shortest bond (to Ir)"}}, "mean_isomer_shift_mm_per_s": -0.06}, "ground_state": {"method": "r²SCAN", "program": "dft", "energy_above_hull_meV_per_atom": 5, "magnetic_order": "none"}, "notes_on_the_results": {"notes": ["At Ru1 the asymmetry is so near 1 that the quadrupole coupling and Vzz have no sign.", "By Löwdin's projections, Ru1's d orbitals hold 7.19 electrons, and dxy + dx²−y² − (dxz + dyz)/2 − dz² is −0.02, with z along the axis of Vzz; Ru2's d orbitals hold 7.20 electrons, and dxy + dx²−y² − (dxz + dyz)/2 − dz² is 0.00, with z along the axis of Vzz. These counts move charge from anions to cations, so they compare only between sites with like neighbours, and to about 0.03 electron. A positive imbalance makes Vzz more positive, but uneven p orbitals, which aren't counted, often outweigh it.", "The remaining notes are on the crystal's structure and ground state.", "The crystal lies 5 meV per atom above another structure of this formula, one from Alexandria in space group Cmcm."]}, "run_times": {"this_property": ["r²SCAN single point with electric field gradients, 2 runs (6 atoms): 18 s (2,450 k-points) and 27 s (5,400 k-points) on 16 vCPUs (Intel Xeon).", "r²SCAN single point (6 atoms, 1,152 k-points): 40 s on 4 vCPUs (Intel Xeon).", "Together these used 15 vCPU-minutes."]}}